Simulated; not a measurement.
{"formula": "SrO2", "space_group": "C2/c", "property": "Seebeck coefficient against doping and temperature", "of": {"carriers": "holes"}, "method": {"name": "Boltzmann equation at a constant relaxation time, on r²SCAN's bands with spin–orbit coupling", "program": "The DFT code and BoltzTraP2 26.3.1", "known_error": "In our only tests with gaps over 1 eV in r²SCAN, on three oxides and TiCoSb, whose gaps reach 2.2 eV, it fell short of all 14 measured coefficients, typically by a third."}, "notes": ["BoltzTraP2 interpolated the bands from 665 k-points that symmetry leaves distinct, and misses further points near the edges by about 1 meV.", "Each mass is that of one parabolic band with as many holes and the same conductivity or Seebeck coefficient.", "The values without an axis are for grains of all orientations side by side. In so low a symmetry the axes are the conductivity's principal ones, which are found anew at each doping and temperature.", "While one sign of carrier conducts, the coefficient depends on how the relaxation time changes with energy, and not on its length. The second set of values has scattering in proportion to the density of states, which in doped crystals missed measurements by more, nearly always falling short, and sometimes had the wrong sign.", "Doping only moves the Fermi level in the static crystal's bands, which is crude at 10²¹ per cm³. Phonon drag and polarons are left out, and whether the crystal can be so doped or so heated isn't calculated.", "The remaining notes are on the crystal's structure and ground state.", "The gap in r²SCAN is typically 20 to 30% too narrow, by our tests."], "caution": "Some of these results are doubtful; see the notes after them.", "structure": {"cell": {"a": 7.45, "b": 3.738, "c": 7.242, "beta": 119.56}, "sites": [["Sr", "4e", 0, 0.1773, 0.25], ["O", "8f", 0.171, 0.3242, 0.0245]], "relaxed_in": "r²SCAN", "starting_structure": "a calculated one from the Open Quantum Materials Database"}, "values": {"net_doping_per_cm3": [1e+18, 1e+19, 1e+20, 1e+21], "seebeck_coefficient_microvolt_per_K": {"300 K": [783, 585, 387, 198], "600 K": [863, 665, 467, 270], "900 K": [901, 703, 504, 306]}, "seebeck_coefficient_with_scattering_by_density_of_states_microvolt_per_K": {"300 K": [722, 523, 326, 137], "600 K": [812, 614, 416, 222], "900 K": [868, 670, 472, 276]}, "seebeck_coefficient_by_axis_microvolt_per_K": {"best conducting": {"300 K": [782, 584, 386, 196], "600 K": [860, 662, 463, 267], "900 K": [896, 698, 499, 302]}, "second": {"300 K": [785, 587, 390, 202], "600 K": [872, 673, 475, 279], "900 K": [910, 711, 513, 315]}, "third": {"300 K": [784, 585, 388, 199], "600 K": [870, 672, 474, 278], "900 K": [914, 716, 517, 320]}}, "conductivity_over_relaxation_time_1e18_per_ohm_m_s": {"300 K": [0.0085, 0.085, 0.85, 8.0], "600 K": [0.0058, 0.058, 0.58, 5.5], "900 K": [0.0044, 0.044, 0.44, 4.2]}, "conductivity_over_relaxation_time_by_axis_1e18_per_ohm_m_s": {"best conducting": {"300 K": [0.018, 0.18, 1.8, 17], "600 K": [0.012, 0.12, 1.2, 12], "900 K": [0.0091, 0.091, 0.9, 8.7]}, "second": {"300 K": [0.004, 0.04, 0.39, 3.7], "600 K": [0.0028, 0.028, 0.28, 2.7], "900 K": [0.0022, 0.022, 0.22, 2.2]}, "third": {"300 K": [0.0033, 0.033, 0.33, 3.1], "600 K": [0.0023, 0.023, 0.23, 2.2], "900 K": [0.0018, 0.018, 0.18, 1.8]}}, "fermi_level_below_the_valence_band_top_eV": {"300 K": [-0.17, -0.11, -0.05, 0.01], "600 K": [-0.41, -0.29, -0.17, -0.05], "900 K": [-0.67, -0.49, -0.31, -0.13]}, "conductivity_mass_in_electron_masses": {"300 K": [3.3, 3.3, 3.3, 3.5], "600 K": [4.9, 4.9, 4.9, 5.1], "900 K": [6.4, 6.4, 6.5, 6.6]}, "seebeck_mass_in_electron_masses": {"300 K": [9.4, 9.4, 9.4, 9.4], "600 K": [8.8, 8.8, 8.7, 8.6], "900 K": [7.8, 7.8, 7.8, 7.7]}, "highest_power_factor_over_relaxation_time_1e10_W_per_m_K2_s": {"300 K": 31, "600 K": 41, "900 K": 40}, "doping_at_that_power_factor_per_cm3": {"300 K": 1e+21, "600 K": 1e+21, "900 K": 1e+21}, "seebeck_coefficient_at_that_power_factor_microvolt_per_K": {"300 K": 198, "600 K": 270, "900 K": 306}, "gap_of_these_bands_eV": 3.63}, "ground_state": {"method": "r²SCAN", "program": "dft", "energy_above_hull_meV_per_atom": 0, "magnetic_order": "none"}, "notes_on_the_results": {"notes": ["The bands have a gap of 3.63 eV, against a gap of 3.63 eV without spin–orbit coupling.", "Within 0.3 eV of their top, the valence bands have maxima at a point near k = (0.46, 0.35, −0.62) (4 valleys), at a point near k = (0.99, 0.27, 0) (2 valleys, 0.14 eV lower) and at the zone-boundary point k = (0.5, 0.5, −0.5) (2 valleys, 0.17 eV lower). Here k is in the reciprocal axes of the conventional cell. Valleys with a barrier of under 15 meV between them count as one.", "The highest power factor is sought among the dopings of 10¹⁷ to 10²¹ per cm³ that give the coefficient the carriers' own sign, and leave the Fermi level within 0.5 eV of the gap. At 300, 600 and 900 K it is still rising at one of those limits."]}, "run_times": {"this_property": ["r²SCAN+SOC single point with band energies, 3 runs (6 atoms, 108 k-points): from 12 s (bands at 271 k-points) to 17 s (bands at 302 k-points) on 16 vCPUs (Intel Xeon), summing to 43 s.", "BoltzTraP2, band interpolation and Boltzmann transport (6 atoms, 6 bands, 665 irreducible k-points): 10 s on 4 vCPUs (AMD EPYC).", "BoltzTraP2, band interpolation and search for valleys (6 atoms, 6 bands, 665 irreducible k-points): 9 s on 4 vCPUs (AMD EPYC).", "Together these used 13 vCPU-minutes."]}}